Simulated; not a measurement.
{"formula": "BaCeAgSe2S", "space_group": "Cmcm", "property": "relaxed structure and formation energy", "method": {"name": "r²SCAN+rVV10", "program": "dft", "known_error": "On compounds with a large volume per atom in our tests, it missed measured formation enthalpies by 0.06 eV per atom and volumes by 1.7% on average. Its competing phases and elements may have used any of our builds. Put on one zero, their energies agreed within 0.13 meV per atom in nine of ten, but about one magnetic run in fifty ended in another state."}, "notes": ["A learned potential took the relaxation's first steps, and DFT finished it. No distortion of lower symmetry was looked for, except any that an order of spins or orbitals brings, so the crystal may be unstable against one.", "The hull is built from a list of measured and predicted phases of these elements, in the same method. Most of those were relaxed by a learned potential and then loosely by DFT, which in a few left the potential's cell as it was.", "In our tests the cohesive energies of 22 transition metals missed by 0.4 eV per atom on average, and a compound carries its elements' errors in proportion.", "Our list of phases has no other structure of this formula, so none was compared.", "r²SCAN leaves the 4f electron of trivalent Ce at the Fermi level, which can make an insulator a metal. A partly filled 4f shell has several states in r²SCAN, and a calculation can end in one that is up to 0.1 eV per atom above the lowest.", "Its gap is called direct or indirect in the zone of the magnetic cell, which is twice as large as the crystal's primitive cell and folds its bands.", "Beside the open 4f shell of trivalent Ce, Eu or Yb, the gap in r²SCAN+rVV10 usually opens at the 4f levels, and was 4 to 8 times too narrow in our tests on five oxides.", "r²SCAN+rVV10 can choose the wrong magnetic order, or give one to a crystal that really has none.", "The moment on Ce is the spin alone, without the orbital moment, which opposes the spin and is usually larger."], "caution": "Some of these results are doubtful; see the notes after them.", "structure": {"cell": {"a": 4.325, "b": 14.008, "c": 10.699}, "sites": [["Ag", "4c", 0, 0.4727, 0.25], ["Ba", "4c", 0, 0.7398, 0.25], ["Ce", "4a", 0, 0, 0], ["Se", "8f", 0, 0.3576, 0.0565], ["S", "4c", 0, 0.0746, 0.25]], "relaxed_in": "r²SCAN+rVV10", "before_relaxation": {"source": "a calculated one from the Open Quantum Materials Database", "space_group": "Cmcm", "cell": {"a": 4.335, "b": 14.288, "c": 10.873}, "sites": [["Ag", "4c", 0, 0.4718, 0.25], ["Ba", "4c", 0, 0.739, 0.25], ["Ce", "4a", 0, 0, 0], ["Se", "8f", 0, 0.357, 0.0579], ["S", "4c", 0, 0.0753, 0.25]]}}, "values": {"formation_energy_eV_per_atom": -1.865, "energy_above_hull_meV_per_atom": 0, "cohesive_energy_eV_per_atom": 4.9, "band_gap_eV": 0.69, "gap_is_direct": false, "least_direct_gap_eV": 0.75, "density_g_per_cm3": 5.9, "volume_Å3_per_atom": 27.01, "magnetic_order": "antiferromagnetic", "kind_of_order_is_decided_in_this_method": false, "net_moment_μB_per_formula_unit": 0.0, "dimensions_of_bonding": 3, "is_polar": false, "nearest_neighbours_Å": {"Ag–S": 2.59, "Ag–Se": 2.62, "Ce–S": 2.87, "Ba–S": 3.17}, "neighbours": {"Ag": "2 S at 2.59 Å, 2 Se at 2.62 Å and 4 Ce at 3.46 Å [AgS₂Se₂ tetrahedron, angles 104 to 113°]", "Ba": "2 S at 3.17 Å and 6 Se (4 at 3.42 and 2 at 3.55 Å)", "Ce": "2 S at 2.87 Å, 4 Se at 3.00 Å and 4 Ag at 3.46 Å [CeS₂Se₄ octahedron, angles 87 to 93°]", "Se": "1 Ag at 2.62 Å, 2 Ce at 3.00 Å and 3 Ba (2 at 3.42 and 1 at 3.55 Å)", "S": "2 Ag at 2.59 Å (113° apart), 2 Ce at 2.87 Å and 2 Ba at 3.17 Å"}, "shortest_distances_of_other_pairs_Å": {"Ag–Ba": 3.74}, "lowest_mixture_of_other_formulas": [{"formula": "BaCeAgSe3", "space_group": "Cmcm", "share_of_atoms": 0.667, "formation_energy_eV_per_atom": -1.82, "structure_is_by_analogy": true}, {"formula": "Ba2CeAg2S5", "space_group": "C2/m", "share_of_atoms": 0.185, "formation_energy_eV_per_atom": -1.697, "structure_is_by_analogy": true}, {"formula": "BaCe2S4", "space_group": "Pnma", "share_of_atoms": 0.13, "formation_energy_eV_per_atom": -2.45, "structure_is_by_analogy": true}, {"formula": "Ag", "share_of_atoms": 0.018}], "energy_above_that_mixture_meV_per_atom": -19}, "notes_on_the_results": {"notes": ["The lowest orders that were compared lie within 1 meV per magnetic atom of each other, so in this method the crystal would order only below about 10 K, if at all, unless other pairs of spins couple more strongly.", "Through its 2 Se and 2 S, Ag shares edges with 3 Ba and 4 Ce, and corners with 2 Ag (Ag–S–Ag 113°) and 4 Ba. Through its 6 Se and 2 S, Ba shares faces with 2 Ba, edges with 3 Ag, 4 Ba and 6 Ce, and corners with 4 Ag and 4 Ce. Through its 4 Se and 2 S, Ce shares edges with 4 Ag, 6 Ba and 2 Ce, and corners with 4 Ba and 2 Ce (Ce–S–Ce 137°).", "The formation energy is relative to fcc Ag, bcc Ba, fcc Ce, trigonal Se and orthorhombic S₈.", "The magnetic order is undecided, since the states that were compared may fill their orbitals differently."]}, "run_times": {"relaxation_and_ground_state": ["The learned potential PET-MAD, first guess at the structure, which DFT may not use (12 atoms): 11 s on 4 vCPUs (Intel Xeon).", "r²SCAN+rVV10 single point, 3 runs (12 atoms, 48 k-points, spin-polarised): from 89 s (light settings) to 3.7 min on 4 vCPUs (Intel Xeon), summing to 8.0 min.", "r²SCAN+rVV10 single point, 8 runs (spin-polarised): from 29 s (12 atoms, 48 k-points, light settings) to 97 s (24 atoms, 72 k-points) on 16 vCPUs, summing to 8.7 min.", "r²SCAN+rVV10 relaxation, 2 runs (12 atoms, spin-polarised): 2.3 min (81 k-points, 6 steps) and 4.0 min (144 k-points, 5 steps) on 16 vCPUs.", "r²SCAN+rVV10 single point (12 atoms, 48 k-points, light settings): 15 s on 4 vCPUs (Intel Xeon).", "r²SCAN+rVV10 single point, 3 runs (24 atoms, 24 k-points, spin-polarised, light settings): 16 to 24 s each on 16 vCPUs (AMD EPYC), summing to 63 s.", "r²SCAN+rVV10 single point with band energies, 2 runs (24 atoms, 72 k-points, spin-polarised): 1.8 min (bands at 19 k-points) and 3.2 min (bands at 74 k-points) on 16 vCPUs (AMD EPYC).", "Together these used 6.2 vCPU-hours."]}}